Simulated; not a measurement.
{"series": "exchange with a surface group, as the crystal changes (reaction: SiHCl₃(g) + H* → SiHCl₂* + HCl(g); face: (001)-2×1; cover of the other sites: H)", "what_changes": "the crystal", "about": "These values are gathered from the members' own records, and the series may have further members that aren't given here. A pair of members is compared in the methods that have both. The methods disagree on it if two put it in opposite orders, each by more than any stated margin, and it's otherwise too close to tell if one is within that margin. Signs are counted likewise. A percentage is null where the mean size is within the margin. Agreement between methods doesn't show that they're right.", "quantities": [{"quantity": "the barrier from the lowest earlier minimum on the surface to the saddle, in eV", "methods_and_checks": ["Plane-wave PAW DFT on slabs in the DFT code, with no zero-point terms. A learned potential proposed the structures, r²SCAN+rVV10 converged them, and any other method is a single point on those. This sort of step hasn't been checked against measurements. Where 17 of our saddles' energies from the gas were set against experiments, mostly for small molecules on silicon and metals, r²SCAN+rVV10 was off by 0.38 eV on average (70% of their mean size), and too low in 16. On the same structures the error was 0.30 eV (55%) in rev-vdW-DF2, 0.28 eV (51%) in RPBE. RPBE has no dispersion term, so can put a state that dispersion binds, as it does a large adsorbed molecule, far too high. The methods' agreement is therefore also counted without it. A value “on a cluster” is a hybrid's on the slab, corrected to the named method on a cluster that is cut from it, and so isn't independent of that hybrid's."], "members": [{"member": "Ge, at a surface Ge atom", "r²SCAN+rVV10": 1.73, "CCSD(T) on a cluster": 2.03, "HSE06-D3(BJ)": 1.73, "rev-vdW-DF2": 1.56, "RPBE": 1.93, "ωB97M-V": 2.0}, {"member": "Si, at a surface Si atom", "r²SCAN+rVV10": 1.94, "CCSD(T) on a cluster": 2.18, "HSE06-D3(BJ)": 1.91, "rev-vdW-DF2": 1.8, "RPBE": 2.38, "ωB97M-V": 2.13}], "agreement": {"margin": 0.03, "all methods but CCSD(T) on a cluster and RPBE": {"on_each_member's_sign": {"agree": 2, "disagree": 0}, "on_each_pair's_order": {"agree": 1, "disagree": 0}}, "all methods": {"on_each_member's_sign": {"agree": 2, "disagree": 0}, "on_each_pair's_order": {"agree": 1, "disagree": 0}}, "HSE06-D3(BJ) against r²SCAN+rVV10": {"on_each_member's_sign": {"agree": 2, "disagree": 0}, "on_each_pair's_order": {"agree": 1, "disagree": 0}, "mean_difference": -0.015, "mean_absolute_difference_as_percent_of_the_mean_size": 0.8, "mean_absolute_difference_in_changes_between_members_as_percent_of_their_mean_size": 14.3}, "rev-vdW-DF2 against r²SCAN+rVV10": {"on_each_member's_sign": {"agree": 2, "disagree": 0}, "on_each_pair's_order": {"agree": 1, "disagree": 0}, "mean_difference": -0.155, "mean_absolute_difference_as_percent_of_the_mean_size": 8.4, "mean_absolute_difference_in_changes_between_members_as_percent_of_their_mean_size": 14.3}, "ωB97M-V against r²SCAN+rVV10": {"on_each_member's_sign": {"agree": 2, "disagree": 0}, "on_each_pair's_order": {"agree": 1, "disagree": 0}, "mean_difference": 0.23, "mean_absolute_difference_as_percent_of_the_mean_size": 12.5, "mean_absolute_difference_in_changes_between_members_as_percent_of_their_mean_size": 38.1}, "CCSD(T) on a cluster against r²SCAN+rVV10": {"on_each_member's_sign": {"agree": 2, "disagree": 0}, "on_each_pair's_order": {"agree": 1, "disagree": 0}, "mean_difference": 0.27, "mean_absolute_difference_as_percent_of_the_mean_size": 14.7, "mean_absolute_difference_in_changes_between_members_as_percent_of_their_mean_size": 28.6}, "RPBE against r²SCAN+rVV10": {"on_each_member's_sign": {"agree": 2, "disagree": 0}, "on_each_pair's_order": {"agree": 1, "disagree": 0}, "mean_difference": 0.32, "mean_absolute_difference_as_percent_of_the_mean_size": 17.4, "mean_absolute_difference_in_changes_between_members_as_percent_of_their_mean_size": 114.3}}}, {"quantity": "the largest rise on the whole way from the reactants to the products, any desorption included, in eV", "methods_and_checks": ["Plane-wave PAW DFT on slabs in the DFT code, with no zero-point terms. A learned potential proposed the structures, r²SCAN+rVV10 converged them, and any other method is a single point on those. This sort of step hasn't been checked against measurements. Where 17 of our saddles' energies from the gas were set against experiments, mostly for small molecules on silicon and metals, r²SCAN+rVV10 was off by 0.38 eV on average (70% of their mean size), and too low in 16. On the same structures the error was 0.30 eV (55%) in rev-vdW-DF2, 0.28 eV (51%) in RPBE. RPBE has no dispersion term, so can put a state that dispersion binds, as it does a large adsorbed molecule, far too high. The methods' agreement is therefore also counted without it. A value “on a cluster” is a hybrid's on the slab, corrected to the named method on a cluster that is cut from it, and so isn't independent of that hybrid's."], "members": [{"member": "Ge, at a surface Ge atom", "r²SCAN+rVV10": 1.73, "CCSD(T) on a cluster": 2.03, "HSE06-D3(BJ)": 1.73, "rev-vdW-DF2": 1.56, "RPBE": 2.35, "ωB97M-V": 2.0}, {"member": "Si, at a surface Si atom", "r²SCAN+rVV10": 1.94, "CCSD(T) on a cluster": 2.18, "HSE06-D3(BJ)": 1.91, "rev-vdW-DF2": 1.8, "RPBE": 2.62, "ωB97M-V": 2.13}], "agreement": {"margin": 0.03, "all methods but CCSD(T) on a cluster and RPBE": {"on_each_member's_sign": {"agree": 2, "disagree": 0}, "on_each_pair's_order": {"agree": 1, "disagree": 0}}, "all methods": {"on_each_member's_sign": {"agree": 2, "disagree": 0}, "on_each_pair's_order": {"agree": 1, "disagree": 0}}, "HSE06-D3(BJ) against r²SCAN+rVV10": {"on_each_member's_sign": {"agree": 2, "disagree": 0}, "on_each_pair's_order": {"agree": 1, "disagree": 0}, "mean_difference": -0.015, "mean_absolute_difference_as_percent_of_the_mean_size": 0.8, "mean_absolute_difference_in_changes_between_members_as_percent_of_their_mean_size": 14.3}, "rev-vdW-DF2 against r²SCAN+rVV10": {"on_each_member's_sign": {"agree": 2, "disagree": 0}, "on_each_pair's_order": {"agree": 1, "disagree": 0}, "mean_difference": -0.155, "mean_absolute_difference_as_percent_of_the_mean_size": 8.4, "mean_absolute_difference_in_changes_between_members_as_percent_of_their_mean_size": 14.3}, "ωB97M-V against r²SCAN+rVV10": {"on_each_member's_sign": {"agree": 2, "disagree": 0}, "on_each_pair's_order": {"agree": 1, "disagree": 0}, "mean_difference": 0.23, "mean_absolute_difference_as_percent_of_the_mean_size": 12.5, "mean_absolute_difference_in_changes_between_members_as_percent_of_their_mean_size": 38.1}, "CCSD(T) on a cluster against r²SCAN+rVV10": {"on_each_member's_sign": {"agree": 2, "disagree": 0}, "on_each_pair's_order": {"agree": 1, "disagree": 0}, "mean_difference": 0.27, "mean_absolute_difference_as_percent_of_the_mean_size": 14.7, "mean_absolute_difference_in_changes_between_members_as_percent_of_their_mean_size": 28.6}, "RPBE against r²SCAN+rVV10": {"on_each_member's_sign": {"agree": 2, "disagree": 0}, "on_each_pair's_order": {"agree": 1, "disagree": 0}, "mean_difference": 0.65, "mean_absolute_difference_as_percent_of_the_mean_size": 35.4, "mean_absolute_difference_in_changes_between_members_as_percent_of_their_mean_size": 28.6}}}, {"quantity": "the saddle's energy from the gas, in eV", "methods_and_checks": ["Plane-wave PAW DFT on slabs in the DFT code, with no zero-point terms. A learned potential proposed the structures, r²SCAN+rVV10 converged them, and any other method is a single point on those. This sort of step hasn't been checked against measurements. Where 17 of our saddles' energies from the gas were set against experiments, mostly for small molecules on silicon and metals, r²SCAN+rVV10 was off by 0.38 eV on average (70% of their mean size), and too low in 16. On the same structures the error was 0.30 eV (55%) in rev-vdW-DF2, 0.28 eV (51%) in RPBE. RPBE has no dispersion term, so can put a state that dispersion binds, as it does a large adsorbed molecule, far too high. The methods' agreement is therefore also counted without it. A value “on a cluster” is a hybrid's on the slab, corrected to the named method on a cluster that is cut from it, and so isn't independent of that hybrid's."], "members": [{"member": "Ge, at a surface Ge atom", "r²SCAN+rVV10": 1.42, "CCSD(T) on a cluster": 1.62, "HSE06-D3(BJ)": 1.26, "rev-vdW-DF2": 1.3, "RPBE": 2.35, "ωB97M-V": 1.57}, {"member": "Si, at a surface Si atom", "r²SCAN+rVV10": 1.64, "CCSD(T) on a cluster": 1.8, "HSE06-D3(BJ)": 1.46, "rev-vdW-DF2": 1.5, "RPBE": 2.62, "ωB97M-V": 1.75}], "agreement": {"margin": 0.03, "all methods but CCSD(T) on a cluster and RPBE": {"on_each_member's_sign": {"agree": 2, "disagree": 0}, "on_each_pair's_order": {"agree": 1, "disagree": 0}}, "all methods": {"on_each_member's_sign": {"agree": 2, "disagree": 0}, "on_each_pair's_order": {"agree": 1, "disagree": 0}}, "HSE06-D3(BJ) against r²SCAN+rVV10": {"on_each_member's_sign": {"agree": 2, "disagree": 0}, "on_each_pair's_order": {"agree": 1, "disagree": 0}, "mean_difference": -0.17, "mean_absolute_difference_as_percent_of_the_mean_size": 11.1, "mean_absolute_difference_in_changes_between_members_as_percent_of_their_mean_size": 9.1}, "rev-vdW-DF2 against r²SCAN+rVV10": {"on_each_member's_sign": {"agree": 2, "disagree": 0}, "on_each_pair's_order": {"agree": 1, "disagree": 0}, "mean_difference": -0.13, "mean_absolute_difference_as_percent_of_the_mean_size": 8.5, "mean_absolute_difference_in_changes_between_members_as_percent_of_their_mean_size": 9.1}, "ωB97M-V against r²SCAN+rVV10": {"on_each_member's_sign": {"agree": 2, "disagree": 0}, "on_each_pair's_order": {"agree": 1, "disagree": 0}, "mean_difference": 0.13, "mean_absolute_difference_as_percent_of_the_mean_size": 8.5, "mean_absolute_difference_in_changes_between_members_as_percent_of_their_mean_size": 18.2}, "CCSD(T) on a cluster against r²SCAN+rVV10": {"on_each_member's_sign": {"agree": 2, "disagree": 0}, "on_each_pair's_order": {"agree": 1, "disagree": 0}, "mean_difference": 0.18, "mean_absolute_difference_as_percent_of_the_mean_size": 11.8, "mean_absolute_difference_in_changes_between_members_as_percent_of_their_mean_size": 18.2}, "RPBE against r²SCAN+rVV10": {"on_each_member's_sign": {"agree": 2, "disagree": 0}, "on_each_pair's_order": {"agree": 1, "disagree": 0}, "mean_difference": 0.955, "mean_absolute_difference_as_percent_of_the_mean_size": 62.4, "mean_absolute_difference_in_changes_between_members_as_percent_of_their_mean_size": 22.7}}}, {"quantity": "the adsorption energy, in eV", "methods_and_checks": ["Plane-wave PAW DFT on slabs in the DFT code, with no zero-point terms. A learned potential proposed the structures, r²SCAN+rVV10 converged them, and any other method is a single point on those. This sort of step hasn't been checked against measurements. Where 17 of our saddles' energies from the gas were set against experiments, mostly for small molecules on silicon and metals, r²SCAN+rVV10 was off by 0.38 eV on average (70% of their mean size), and too low in 16. On the same structures the error was 0.30 eV (55%) in rev-vdW-DF2, 0.28 eV (51%) in RPBE. RPBE has no dispersion term, so can put a state that dispersion binds, as it does a large adsorbed molecule, far too high. The methods' agreement is therefore also counted without it. A value “on a cluster” is a hybrid's on the slab, corrected to the named method on a cluster that is cut from it, and so isn't independent of that hybrid's."], "members": [{"member": "Ge, at a surface Ge atom", "r²SCAN+rVV10": -0.32, "CCSD(T) on a cluster": -0.41, "HSE06-D3(BJ)": -0.47, "rev-vdW-DF2": -0.26, "RPBE": 0.41, "ωB97M-V": -0.42}, {"member": "Si, at a surface Si atom", "r²SCAN+rVV10": -0.3, "CCSD(T) on a cluster": -0.37, "HSE06-D3(BJ)": -0.46, "rev-vdW-DF2": -0.3, "RPBE": 0.24, "ωB97M-V": -0.38}], "agreement": {"margin": 0.03, "all methods but CCSD(T) on a cluster and RPBE": {"on_each_member's_sign": {"agree": 2, "disagree": 0}, "on_each_pair's_order": {"agree": 0, "disagree": 1}}, "all methods": {"on_each_member's_sign": {"agree": 0, "disagree": 2}, "on_each_pair's_order": {"agree": 0, "disagree": 1}}, "HSE06-D3(BJ) against r²SCAN+rVV10": {"on_each_member's_sign": {"agree": 2, "disagree": 0}, "on_each_pair's_order": {"agree": 0, "disagree": 0, "too_close_to_tell": 1}, "mean_difference": -0.155, "mean_absolute_difference_as_percent_of_the_mean_size": 50.0, "mean_absolute_difference_in_changes_between_members_as_percent_of_their_mean_size": null}, "rev-vdW-DF2 against r²SCAN+rVV10": {"on_each_member's_sign": {"agree": 2, "disagree": 0}, "on_each_pair's_order": {"agree": 0, "disagree": 0, "too_close_to_tell": 1}, "mean_difference": 0.03, "mean_absolute_difference_as_percent_of_the_mean_size": 9.7, "mean_absolute_difference_in_changes_between_members_as_percent_of_their_mean_size": null}, "ωB97M-V against r²SCAN+rVV10": {"on_each_member's_sign": {"agree": 2, "disagree": 0}, "on_each_pair's_order": {"agree": 0, "disagree": 0, "too_close_to_tell": 1}, "mean_difference": -0.09, "mean_absolute_difference_as_percent_of_the_mean_size": 29.0, "mean_absolute_difference_in_changes_between_members_as_percent_of_their_mean_size": null}, "CCSD(T) on a cluster against r²SCAN+rVV10": {"on_each_member's_sign": {"agree": 2, "disagree": 0}, "on_each_pair's_order": {"agree": 0, "disagree": 0, "too_close_to_tell": 1}, "mean_difference": -0.08, "mean_absolute_difference_as_percent_of_the_mean_size": 25.8, "mean_absolute_difference_in_changes_between_members_as_percent_of_their_mean_size": null}, "RPBE against r²SCAN+rVV10": {"on_each_member's_sign": {"agree": 0, "disagree": 2}, "on_each_pair's_order": {"agree": 0, "disagree": 0, "too_close_to_tell": 1}, "mean_difference": 0.635, "mean_absolute_difference_as_percent_of_the_mean_size": 204.8, "mean_absolute_difference_in_changes_between_members_as_percent_of_their_mean_size": null}}}, {"quantity": "the reaction energy, in eV", "methods_and_checks": ["Plane-wave PAW DFT on slabs in the DFT code, with no zero-point terms. A learned potential proposed the structures, r²SCAN+rVV10 converged them, and any other method is a single point on those. This sort of step hasn't been checked against measurements. Where 17 of our saddles' energies from the gas were set against experiments, mostly for small molecules on silicon and metals, r²SCAN+rVV10 was off by 0.38 eV on average (70% of their mean size), and too low in 16. On the same structures the error was 0.30 eV (55%) in rev-vdW-DF2, 0.28 eV (51%) in RPBE. RPBE has no dispersion term, so can put a state that dispersion binds, as it does a large adsorbed molecule, far too high. The methods' agreement is therefore also counted without it. A value “on a cluster” is a hybrid's on the slab, corrected to the named method on a cluster that is cut from it, and so isn't independent of that hybrid's."], "members": [{"member": "Ge, at a surface Ge atom", "r²SCAN+rVV10": 0.44, "CCSD(T) on a cluster": 0.34, "HSE06-D3(BJ)": 0.19, "rev-vdW-DF2": 0.37, "RPBE": 0.76, "ωB97M-V": 0.39}, {"member": "Si, at a surface Si atom", "r²SCAN+rVV10": 0.6, "CCSD(T) on a cluster": 0.5, "HSE06-D3(BJ)": 0.33, "rev-vdW-DF2": 0.5, "RPBE": 0.92, "ωB97M-V": 0.55}], "agreement": {"margin": 0.03, "all methods but CCSD(T) on a cluster and RPBE": {"on_each_member's_sign": {"agree": 2, "disagree": 0}, "on_each_pair's_order": {"agree": 1, "disagree": 0}}, "all methods": {"on_each_member's_sign": {"agree": 2, "disagree": 0}, "on_each_pair's_order": {"agree": 1, "disagree": 0}}, "HSE06-D3(BJ) against r²SCAN+rVV10": {"on_each_member's_sign": {"agree": 2, "disagree": 0}, "on_each_pair's_order": {"agree": 1, "disagree": 0}, "mean_difference": -0.26, "mean_absolute_difference_as_percent_of_the_mean_size": 50.0, "mean_absolute_difference_in_changes_between_members_as_percent_of_their_mean_size": 12.5}, "rev-vdW-DF2 against r²SCAN+rVV10": {"on_each_member's_sign": {"agree": 2, "disagree": 0}, "on_each_pair's_order": {"agree": 1, "disagree": 0}, "mean_difference": -0.085, "mean_absolute_difference_as_percent_of_the_mean_size": 16.3, "mean_absolute_difference_in_changes_between_members_as_percent_of_their_mean_size": 18.7}, "ωB97M-V against r²SCAN+rVV10": {"on_each_member's_sign": {"agree": 2, "disagree": 0}, "on_each_pair's_order": {"agree": 1, "disagree": 0}, "mean_difference": -0.05, "mean_absolute_difference_as_percent_of_the_mean_size": 9.6, "mean_absolute_difference_in_changes_between_members_as_percent_of_their_mean_size": 0.0}, "CCSD(T) on a cluster against r²SCAN+rVV10": {"on_each_member's_sign": {"agree": 2, "disagree": 0}, "on_each_pair's_order": {"agree": 1, "disagree": 0}, "mean_difference": -0.1, "mean_absolute_difference_as_percent_of_the_mean_size": 19.2, "mean_absolute_difference_in_changes_between_members_as_percent_of_their_mean_size": 0.0}, "RPBE against r²SCAN+rVV10": {"on_each_member's_sign": {"agree": 2, "disagree": 0}, "on_each_pair's_order": {"agree": 1, "disagree": 0}, "mean_difference": 0.32, "mean_absolute_difference_as_percent_of_the_mean_size": 61.5, "mean_absolute_difference_in_changes_between_members_as_percent_of_their_mean_size": 0.0}}}]}